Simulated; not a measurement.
{"formula": "Mn3Cr3Sb2O16", "space_group": "Cm", "property": "electric field gradients and quadrupole couplings", "method": {"name": "r²SCAN+U (U = 1.7 eV on Mn and 1 eV on Cr)", "program": "dft", "known_error": "In our tests on 74 crystals, none a known magnet or with a U, 83 quadrupole couplings lay typically 10% from the measured ones, but small ones can be far off, and in four salts with nearly degenerate d orbitals Fe's Mössbauer splittings were mostly 1.6 to 3 times too large."}, "notes": ["The gradients are for atoms at rest. Vzz is the tensor's principal value of largest size. A coupling is the size of eQVzz/h, for the isotope's tabulated quadrupole moment Q (Stone, IAEA, INDC(NDS)-0833, 2021). A site's number counts its element's sites in the structure's order.", "Spin–orbit coupling is left out, which can move the gradients at and beside Sb. In our tests it moved some heavy elements' by next to nothing, and Bi's in Bi₂Se₃ by over half.", "The gradients are those of the magnetic state, whose order, uneven filling of the orbitals or slight distortion can give a site a gradient or an asymmetry that the structure's symmetry forbids. Where it makes a site's atoms differ, the largest is given. An NQR line leaves out the hyperfine field of that order, which would split it.", "The remaining notes are on the crystal's structure and ground state.", "In our tests on oxides, the gap in r²SCAN with a U missed measured ones by 0.5 eV on average, and was about as often too wide as too narrow.", "r²SCAN+U can choose the wrong magnetic order, or give one to a crystal that really has none."], "caution": "Some of these results are doubtful; see the notes after them.", "structure": {"cell": {"a": 10.054, "b": 5.785, "c": 9.126, "beta": 91.18}, "sites": [["Mn", "2a", 0, 0, 0], ["Mn", "4b", 0.0867, 0.2519, 0.496], ["Cr", "2a", 0.3395, 0, 0.4953], ["Cr", "4b", 0.2534, 0.2552, 0.9932], ["Sb", "2a", 0.5021, 0, 0.2172], ["Sb", "2a", 0.8371, 0, 0.7165], ["O", "2a", 0.0059, 0, 0.6073], ["O", "2a", 0.1645, 0, 0.3985], ["O", "2a", 0.1682, 0, 0.9082], ["O", "2a", 0.3343, 0, 0.1104], ["O", "2a", 0.511, 0, 0.6003], ["O", "2a", 0.6523, 0, 0.3752], ["O", "2a", 0.6905, 0, 0.8662], ["O", "2a", 0.8406, 0, 0.1019], ["O", "4b", 0.0863, 0.2492, 0.1081], ["O", "4b", 0.2521, 0.2469, 0.6092], ["O", "4b", 0.4133, 0.2819, 0.8732], ["O", "4b", 0.4348, 0.2243, 0.3712]], "relaxed_in": "r²SCAN+U (U = 1.7 eV on Mn and 1 eV on Cr)", "starting_structure": "a calculated one from the Materials Project"}, "values": {"sites": {"Mn1": {"Vzz_1e21_V_per_m2": -1.87, "asymmetry": 0.45, "isotope": "55Mn", "quadrupole_coupling_size_MHz": 14.9, "highest_NQR_line_MHz": 4.32}, "Mn2": {"Vzz_1e21_V_per_m2": -3.62, "asymmetry": 0.77, "isotope": "55Mn", "quadrupole_coupling_size_MHz": 28.9, "highest_NQR_line_MHz": 7.94}, "Cr1": {"Vzz_1e21_V_per_m2": -2.31, "asymmetry": 0.2, "isotope": "53Cr", "quadrupole_coupling_size_MHz": 8.39, "highest_NQR_line_MHz": 4.22}, "Cr2": {"Vzz_1e21_V_per_m2": 3.19, "asymmetry": 0.45, "isotope": "53Cr", "quadrupole_coupling_size_MHz": 11.6, "highest_NQR_line_MHz": 5.98}, "Sb1": {"Vzz_1e21_V_per_m2": -4.51, "asymmetry": 0.25, "Vzz_axis": "at 53° to its shortest bond (to O)", "isotope": "121Sb", "quadrupole_coupling_size_MHz": 59.2, "highest_NQR_line_MHz": 17.6}, "Sb2": {"Vzz_1e21_V_per_m2": -4.99, "asymmetry": 0.39, "Vzz_axis": "at 55° to its shortest bond (to O)", "isotope": "121Sb", "quadrupole_coupling_size_MHz": 65.5, "highest_NQR_line_MHz": 19.1}, "O1": {"Vzz_1e21_V_per_m2": -11.0, "asymmetry": 0.73, "isotope": "17O", "quadrupole_coupling_size_MHz": 6.82, "highest_NQR_line_MHz": 1.89}, "O2": {"Vzz_1e21_V_per_m2": -5.43, "asymmetry": 0.6, "isotope": "17O", "quadrupole_coupling_size_MHz": 3.36, "highest_NQR_line_MHz": 0.95}, "O3": {"Vzz_1e21_V_per_m2": 3.01, "asymmetry": 0.96, "isotope": "17O", "quadrupole_coupling_size_MHz": 1.86, "highest_NQR_line_MHz": 0.497}, "O4": {"Vzz_1e21_V_per_m2": 9.71, "asymmetry": 0.91, "isotope": "17O", "quadrupole_coupling_size_MHz": 6.01, "highest_NQR_line_MHz": 1.61}, "O5": {"Vzz_1e21_V_per_m2": -4.89, "asymmetry": 0.52, "isotope": "17O", "quadrupole_coupling_size_MHz": 3.03, "highest_NQR_line_MHz": 0.866}, "O6": {"Vzz_1e21_V_per_m2": -6.73, "asymmetry": 0.16, "isotope": "17O", "quadrupole_coupling_size_MHz": 4.17, "highest_NQR_line_MHz": 1.24}, "O7": {"Vzz_1e21_V_per_m2": -4.97, "asymmetry": 0.91, "isotope": "17O", "quadrupole_coupling_size_MHz": 3.07, "highest_NQR_line_MHz": 0.825}, "O8": {"Vzz_1e21_V_per_m2": -4.6, "asymmetry": 0.97, "isotope": "17O", "quadrupole_coupling_size_MHz": 2.85, "highest_NQR_line_MHz": 0.758}, "O9": {"Vzz_1e21_V_per_m2": -10.5, "asymmetry": 0.84, "isotope": "17O", "quadrupole_coupling_size_MHz": 6.49, "highest_NQR_line_MHz": 1.76}, "O10": {"Vzz_1e21_V_per_m2": 9.78, "asymmetry": 0.96, "isotope": "17O", "quadrupole_coupling_size_MHz": 6.06, "highest_NQR_line_MHz": 1.61}, "O11": {"Vzz_1e21_V_per_m2": -6.57, "asymmetry": 0.83, "isotope": "17O", "quadrupole_coupling_size_MHz": 4.07, "highest_NQR_line_MHz": 1.1}, "O12": {"Vzz_1e21_V_per_m2": -7.01, "asymmetry": 0.81, "isotope": "17O", "quadrupole_coupling_size_MHz": 4.34, "highest_NQR_line_MHz": 1.19}}}, "ground_state": {"method": "r²SCAN+U", "program": "dft", "energy_above_hull_meV_per_atom": 88, "magnetic_order": "ferromagnetic", "kind_of_order_is_decided_in_this_method": false}, "notes_on_the_results": {"notes": ["By Löwdin's projections, Sb1's p orbital along the axis of Vzz holds 0.60 electrons, and the two across it 0.57 each on average; Sb2's p orbital along the axis of Vzz holds 0.60 electrons, and the two across it 0.57 each on average. These counts move charge from anions to cations, so they compare only between sites with like neighbours, and to about 0.03 electron. In our tests an imbalance of under 0.2 electron followed the gradient poorly.", "Where the asymmetry is near 1, Vzz's sign and axis say little.", "The remaining notes are on the crystal's structure and ground state.", "The magnetic order is undecided, since the lowest states are too close to rank with confidence.", "The electrons with a U may settle in several states, and this is the lowest that a search found in this cell."]}, "run_times": {"this_property": ["r²SCAN+U single point with electric field gradients, 2 runs (24 atoms, spin-polarised): 2.7 min (360 k-points) and 6.0 min (726 k-points) on 16 vCPUs (AMD EPYC).", "r²SCAN+U single point (24 atoms, 384 k-points, spin-polarised): 4.0 min on 16 vCPUs (AMD EPYC).", "Together these used 3.4 vCPU-hours."]}}